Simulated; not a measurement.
{"formula": "KSb5S8", "space_group": "Pc", "property": "the gap in a hybrid whose share of exact exchange follows the crystal's screening", "method": {"name": "a dielectric-dependent hybrid, starting from the crystal as relaxed in r²SCAN+rVV10", "program": "dft", "run_in": "DD-r²SCANH with r²SCAN's spin–orbit coupling", "in_general": "DD-r²SCANH is r²SCAN with a share 1/ε∞ of exact exchange at every range. Elements beyond Ni bring spin–orbit coupling, except beside some lanthanides. Zero-point motion, narrowing wide gaps by up to 1 eV, is omitted. Allowing for both, over 39 solids (Riemelmoser et al., 2026, Nat. Commun. 17, 8323) its mean error was 0.1 eV for gaps under 4.5 eV and 0.4 above. HSE06 rivals it only below 2 eV. The DFT code gives the permittivity and the levels, and our own scripts find the band edges among them.", "caveats": ["This hybrid has no fitted number, but its authors chose r²SCAN as its base by agreement with measured band gaps, and this crystal may have been among those compared."]}, "caution": "Some of these results are doubtful; see the notes after them.", "values": {"band_gap_by_DD-r²SCANH_in_eV": 2.27, "excess_of_the_least_direct_gap_over_the_band_gap_by_DD-r²SCANH_in_eV": null, "electronic_permittivity_by_r²SCAN": 8.45}, "structure": {"cell": {"a": 8.183, "b": 19.437, "c": 12.074, "beta": 131.16}, "sites": [["K", "2a", 0, 0.0507, 0], ["K", "2a", 0.0763, 0.441, 0.2703], ["Sb", "2a", 0.0549, 0.1294, 0.734], ["Sb", "2a", 0.2591, 0.2606, 0.2551], ["Sb", "2a", 0.2812, 0.2274, 0.5612], ["Sb", "2a", 0.4449, 0.3709, 0.0579], ["Sb", "2a", 0.4847, 0.0457, 0.4684], ["Sb", "2a", 0.5005, 0.4574, 0.7193], ["Sb", "2a", 0.6723, 0.1505, 0.2956], ["Sb", "2a", 0.68, 0.214, 0.0029], ["Sb", "2a", 0.8725, 0.2888, 0.8129], ["Sb", "2a", 0.9149, 0.3519, 0.5328], ["S", "2a", 0.0357, 0.1587, 0.2137], ["S", "2a", 0.0596, 0.4011, 0.8543], ["S", "2a", 0.077, 0.1105, 0.5429], ["S", "2a", 0.0961, 0.4606, 0.5517], ["S", "2a", 0.2483, 0.2781, 0.7317], ["S", "2a", 0.2973, 0.2243, 0.0818], ["S", "2a", 0.413, 0.0817, 0.9563], ["S", "2a", 0.4718, 0.4033, 0.2644], ["S", "2a", 0.513, 0.3423, 0.6034], ["S", "2a", 0.5118, 0.0355, 0.2797], ["S", "2a", 0.5509, 0.4927, 0.0547], ["S", "2a", 0.6286, 0.1972, 0.4648], ["S", "2a", 0.6517, 0.1661, 0.8058], ["S", "2a", 0.8562, 0.323, 0.0057], ["S", "2a", 0.8681, 0.0172, 0.6853], ["S", "2a", 0.914, 0.2936, 0.3518]], "relaxed_in": "r²SCAN+rVV10", "starting_structure": "a calculated one from the Materials Project"}, "notes_on_the_results": {"notes": ["The DFT code calculated the crystal as relaxed in r²SCAN+rVV10, with no atom moved, in the dielectric-dependent hybrid DD-r²SCANH, which here is r²SCAN with 11.8% exact exchange at every range.", "That share is the inverse of the electronic permittivity, which by perturbation theory in r²SCAN is 8.45, the mean of the principal values 6.82, 8.65 and 9.87.", "Band gap in DD-r²SCANH, with r²SCAN's change from spin–orbit coupling: 2.27 eV. Without the coupling the band gap is 2.35 eV, indirect, from a point near k = (0.26, 0, 0.16) to a point near k = (0.17, 0.03, 0.15). At their nearest, the two edges' k-points lie 0.09 Å⁻¹ apart. The least direct gap is 2.37 eV, at a point near k = (0.23, 0.06, 0.14). Here k is in the reciprocal axes of the conventional cell.", "The hybrid's own run with the coupling didn't finish, so the change that the coupling makes is r²SCAN's. Where that change is large, the gap may be up to 0.2 eV too wide. Whether it is direct with the coupling isn't known."], "on_the_method": {"caveats": ["The hybrid's own run with the coupling didn't finish, so the change that the coupling makes is r²SCAN's. Where that change is large, the gap may be up to 0.2 eV too wide."]}}, "run_times": {"this_calculation": ["r²SCAN DFPT permittivity and Born charges with their ground state (56 atoms, 12 k-points, further k-points of its own for the field's response): 3.8 min on 16 vCPUs (AMD EPYC).", "r²SCAN-based global hybrid single point with band energies (56 atoms, 4 k-points, bands at 9 k-points): 38 min on 32 vCPUs (Intel Xeon).", "r²SCAN+SOC single point with band energies (56 atoms, 6 k-points, with a search for the band edges over many further k-points): 2.3 min on 16 vCPUs (AMD EPYC).", "The DFT code, check of an input that wasn't run, unfinished: 47 s on 32 vCPUs (AMD EPYC).", "r²SCAN single point, 2 runs (56 atoms): 25 s (8 k-points) and 67 s (36 k-points) on 16 vCPUs.", "r²SCAN single point with band energies, 3 runs (56 atoms, 8 k-points): from 68 s (bands at 28 k-points) to 1.9 min (bands at 44 k-points) on 16 vCPUs, summing to 4.3 min.", "Together these used 24 vCPU-hours."]}}